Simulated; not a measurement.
{"formula": "Sc3IrO", "space_group": "R-3c", "property": "magnetic moments under pressure", "method": {"name": "r²SCAN, from cells of slightly less and more volume with the shape and atoms relaxed, at 0 K", "program": "dft", "known_error": "In our tests of r²SCAN on three strongly magnetic metals, the net moment's fall with pressure was within 12% of the measured one in two of them, but three times too small in YFe₂, and in 29 crystals whose d ln m/d ln V was 1 or more, another meta-GGA found no magnetic order in half, and typically differed by a factor of two in the rest."}, "notes": ["The values leave out spin–orbit coupling."], "caution": "Some of these results are doubtful; see the notes after them.", "structure": {"cell": {"a": 6.12, "c": 14.881}, "sites": [["Sc", "18e", 0.4217, 0, 0.25], ["Ir", "6a", 0, 0, 0.25], ["O", "6b", 0, 0, 0]], "relaxed_in": "r²SCAN", "starting_structure": "a guess, made by putting other elements into another crystal's structure, and relaxing or resizing it with learned potentials"}, "values": {"log_moment_slope_with_log_volume": null, "hydrostatic_bulk_modulus_GPa": 134}, "ground_state": {"method": "r²SCAN", "program": "dft", "energy_above_hull_meV_per_atom": 18, "magnetic_order": "ferromagnetic", "kind_of_order_is_decided_in_this_method": false}, "notes_on_the_results": {"notes": ["With 2% less and more volume (steps of 0.02 in ln V), and the shape and atoms relaxed, in the same magnetic order, the pressure changes by +2.79 and −2.55 GPa, which is a bulk modulus of 134 GPa. Each 1% of volume changes a by 0.32% and c by 0.35%.", "The integral of the spin density's size, which is 0.12 μB per atom, changes by −2.02% when squeezed and by +0.53% when stretched. Those make no single slope, as where the spin state changes. The squeezed side alone gives a d ln m/d ln V of 1.01 and the stretched side 0.26, and neither counts as a result.", "The remaining notes are on the crystal's structure and ground state.", "The crystal's relaxation began in space group C2/c with 10 atoms in the primitive cell, and ended within 0.03 Å of the higher symmetry of space group R-3c.", "DFT often gives a metal weak moments that the real one lacks, so this one's may not be real."]}, "run_times": {"this_property": ["r²SCAN relaxation in a fixed cell, 9 runs (10 atoms, 8×8×8 k-mesh, spin-polarised): from 31 s (2 steps) to 88 s (5 steps) on 16 vCPUs (AMD EPYC), summing to 8.8 min."]}}